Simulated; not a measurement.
{"material": "amorphous Sn₇₉Si₂₁ oxide", "nominal_atomic_percent": {"O": 66.67, "Si": 7.0, "Sn": 26.33}, "how_its_cells_were_made": "The learned potential PET-MAD-S 1.6 cooled 6 melts of about 100 atoms (starting temperature 3300 to 3800 K) at 73 to 83 K/ps, with its pressure corrected to DFT's, to 45% of their starting temperature, and then to 300 K in a few ps. VASP, in r²SCAN+rVV10 without spin, then relaxed each glass's atoms and volume at 0 K. Springs kept the hot anions from pairing. So fast a quench leaves more disorder than a real glass has, and the composition may really crystallise or unmix.", "cell": "Number 2 of 6. One cell's values scatter about the glass's.", "atoms_in_the_cell": {"O": 66, "Si": 7, "Sn": 26}, "structure": {"method": "A learned potential's quench, last relaxed in r²SCAN+rVV10 by our DFT code.", "cubic_cell_side_angstrom": 11.002, "positions_angstrom": {"O": [[0.67, 1.05, 1.26], [10.26, 8.81, 4.49], [8.21, 2.82, 9.79], [6.36, 6.13, 7.18], [10.36, 7.68, 10.39], [3.67, 6.46, 8.42], [2.47, 1.36, 9.2], [6.24, 4.45, 5.12], [3.57, 6.12, 1.99], [2.89, 7.99, 5.95], [1.9, 4.12, 7.66], [6.84, 1.93, 4.07], [10.3, 3.35, 6.47], [1.87, 5.04, 3.96], [10.32, 6.29, 4.28], [10.1, 7.62, 7.21], [0.64, 6.15, 1.66], [6.43, 10.76, 0.9], [1.05, 4.11, 10.13], [1.93, 7.46, 3.2], [2.41, 9.25, 8.55], [4.37, 1.9, 5.43], [10.76, 1.73, 8.77], [1.23, 10.08, 10.68], [2.42, 2.03, 3.16], [2.0, 6.54, 10.29], [6.47, 5.68, 2.24], [1.89, 0.16, 6.84], [7.68, 0.67, 7.65], [10.25, 10.26, 8.57], [5.05, 8.63, 7.46], [7.67, 9.18, 8.98], [5.88, 1.6, 9.81], [9.83, 2.97, 0.64], [8.92, 5.19, 0.62], [4.22, 9.77, 10.51], [3.79, 1.1, 0.59], [8.51, 4.45, 3.42], [3.81, 5.26, 5.68], [0.11, 9.71, 2.17], [6.64, 4.49, 10.68], [2.6, 10.1, 2.01], [9.34, 7.75, 1.83], [7.66, 8.9, 6.02], [3.24, 10.3, 4.77], [8.56, 5.47, 6.0], [9.32, 0.45, 11.0], [4.77, 0.05, 7.74], [5.06, 0.72, 3.02], [9.31, 1.1, 2.43], [7.23, 3.62, 7.38], [0.09, 0.59, 4.67], [5.02, 8.95, 2.79], [5.91, 10.66, 5.32], [7.88, 10.29, 3.4], [9.98, 5.21, 8.99], [7.78, 7.33, 3.99], [5.16, 7.62, 4.83], [7.39, 2.86, 1.52], [4.86, 3.69, 2.29], [1.9, 2.87, 5.32], [3.87, 4.07, 10.86], [10.96, 3.26, 3.59], [1.9, 4.01, 1.91], [4.39, 3.64, 8.25], [4.93, 7.13, 10.79]], "Si": [[1.23, 10.49, 1.21], [5.47, 1.06, 4.58], [8.29, 3.65, 0.26], [10.11, 1.46, 1.0], [2.09, 5.71, 2.45], [1.56, 3.45, 3.63], [7.07, 4.91, 6.42]], "Sn": [[3.47, 3.53, 6.42], [10.95, 5.81, 10.67], [1.99, 0.88, 4.92], [4.57, 6.79, 6.63], [4.23, 0.63, 9.59], [3.46, 8.37, 4.01], [7.25, 0.91, 2.21], [9.88, 10.56, 3.62], [8.38, 6.18, 2.36], [3.41, 7.96, 9.82], [9.08, 7.46, 5.57], [4.55, 10.38, 1.46], [5.08, 5.46, 0.81], [8.94, 0.9, 9.1], [10.99, 7.72, 2.89], [9.47, 8.41, 8.86], [6.56, 3.86, 3.3], [3.39, 9.76, 6.86], [10.99, 3.68, 8.29], [6.28, 3.34, 9.05], [9.96, 4.37, 4.86], [2.8, 4.83, 9.32], [1.1, 10.98, 8.84], [3.35, 2.77, 1.43], [6.59, 8.93, 4.25], [6.62, 9.98, 7.45]]}}, "density": {"method": "The volume that VASP's r²SCAN+rVV10 gave after the learned potential's quench.", "known_error": "It was 4% from the measured density (root mean square) in 45 oxide glasses and dense films.", "g_per_cm3": 5.41}, "thermal_conductivity": {"method": "Calculated by the harmonic theory of Allen and Feldman, in r²SCAN+rVV10 without spin, by our plane-wave PAW DFT code. That relaxed the cell's atoms again at its volume, to 0.003 eV/Å, and found its force constants by perturbation theory, at 500 eV and Γ. They were interpolated to 4×4×4 wavevectors, with the long-ranged forces of the Born charges. A mode's diffusivity sums its couplings to the others by the heat flux, and we gave that sum's delta function a Gaussian's standard deviation of 1.2 meV, which is four spacings of the lower half of the modes. The modes have Bose–Einstein statistics, and the structure is frozen at every temperature. Anharmonicity, the long free paths of sound waves, any electrons' heat and a film's interfaces are left out.", "known_error": "It usually reads low, and it failed its check on films. For about 55 bulk oxide glasses at room temperature, it gave a median 0.8 of the measured value, and 0.65 to 1.1 for eight in ten. About a quarter of those were measured as diffusivities, which we multiplied by our own heat capacities. For 19 oxide and nitride films the median was 0.8 too, but that range was 0.5 to 1.6, and it predicted the changes between one laboratory's films no better than assuming none. In–Zn and In–Ga–Zn oxides read 0.45 to 0.75, and no oxide of Hf or Zr could be checked. Other temperatures are nearly unchecked, and the cold values can be much lower still, as Si₃N₄'s was at 100 K.", "at_300_k_w_per_m_k": 0.605, "along_x_y_and_z_at_300_k_w_per_m_k": [0.634, 0.58, 0.601], "by_temperature_w_per_m_k": {"100 K": 0.344, "150 K": 0.448, "200 K": 0.519, "250 K": 0.569, "300 K": 0.605, "400 K": 0.651, "500 K": 0.677, "600 K": 0.692}}, "dielectric_response": {"method": "Perturbation theory in r²SCAN+rVV10 by our DFT code, on a shifted 2×2×2 mesh, with the ions' part from the harmonic modes at Γ. One soft mode can dominate that part in a cell.", "known_error": "These weren't themselves checked against measurements. In 356 oxide cells both constants were a median 2% above those of a method in VASP, whose static constant erred by about 25% against measured oxides. That one was 1.6 to 1.8 times too high for five of nine films with much La or Zr, and only 0.4 to 0.6 of the four highest measured constants, those of Nb₂O₅, SrTa₂O₆, LaLuO₃ and a bismuth borate.", "electronic_dielectric_constant": 3.64, "static_dielectric_constant": 10.5, "mean_born_charges_e": {"O": -1.92, "Si": 3.43, "Sn": 3.95}}, "run_times": ["r²SCAN+rVV10 relaxation, perturbation theory with a field and Allen–Feldman sums in our DFT code (99 atoms): 756 s on 16 vCPUs (AMD EPYC)."]}